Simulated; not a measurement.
{"formula": "Sr3Ga3TaSi2O14", "space_group": "P321", "property": "second-order optical susceptibility", "method": {"name": "r²SCAN perturbation theory to third order, for the electrons at low frequency with the ions held", "program": "The DFT code, with our own scripts for the figures over directions", "known_error": "In our tests on 17 crystals with gaps over 1.5 eV in r²SCAN, a main entry was typically 15% from the one measured with infrared light and at worst 3 times it, in NaNO₂, and small entries were far rougher."}, "notes": ["The response has local fields but no excitons, and keeps r²SCAN's own gap, which is about 4.7 eV on its k-mesh, though a mesh can miss the band edges.", "d is half of χ⁽²⁾, in Voigt's notation with x along a and z along c. Symmetry, and Kleinman's at low frequency, gives the entries that aren't listed, and all change sign in the inverted crystal.", "A powder's d is Kurtz and Perry's root mean square over orientations, which ignores phase matching. The largest d is a size, without its sign.", "Miller's ratio is the powder's d over the cube of the mean linear susceptibility.", "The values leave out spin–orbit coupling.", "The remaining notes are on the crystal's structure and ground state.", "In a wide-gap oxide of Ti, V, Nb, Ta, Mo or W, the gap in r²SCAN is typically 0 to 15% below the measured edge of absorption, by our tests."], "structure": {"cell": {"a": 8.306, "c": 5.079}, "sites": [["Sr", "3e", 0.4282, 0, 0], ["Ga", "3f", 0.7457, 0, 0.5], ["Ta", "1a", 0, 0, 0], ["Si", "2d", "1/3", "2/3", 0.5357], ["O", "2d", "1/3", "2/3", 0.2214], ["O", "6g", 0.0949, 0.2218, 0.2311], ["O", "6g", 0.167, 0.6927, 0.6692]], "relaxed_in": "r²SCAN", "starting_structure": "a measured one from the Crystallography Open Database"}, "values": {"powder_d_pm_per_V": 0.55, "largest_d_with_pump_and_harmonic_polarised_alike_pm_per_V": 0.79, "light_polarised_for_that_d": "along a", "d_pm_per_V": {"d11": -0.79}, "refractive_indices_for_light_polarised": {"across c": 1.776, "along c": 1.835}, "miller_ratio_pm_per_V": 0.05}, "ground_state": {"method": "r²SCAN", "program": "dft", "energy_above_hull_meV_per_atom": 0, "magnetic_order": "none"}, "run_times": {"this_property": ["r²SCAN DFPT Raman tensors and χ⁽²⁾ with their ground state (23 atoms, 12 k-points, 36-point k-mesh for the density and further k-points of its own for the field's response): 2.0 min on 16 vCPUs (AMD EPYC)."]}}